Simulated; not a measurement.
{"formula": "SrPd2Ge", "space_group": "Pmmn", "property": "Bader charges", "method": {"name": "r²SCAN, with Bader's analysis of the density", "program": "our DFT code", "known_error": "In our tests on over 100 crystals, our DFT code's and VASP's mean charges of an element differed by 0.01 e in the median, and by about 0.3 e at most, in perchlorates, where our DFT code's match a calculation with all the electrons."}, "notes": ["A Bader charge is not an oxidation state: in a salt it's usually smaller, and in an alloy it also counts how the atoms share the space.", "Our own script averages the atoms' charges, and gives any maximum of the density on a bond between two like atoms of a non-metal or metalloid to those atoms.", "Electrons between the atoms, as in an electride, count as an atom's unless the density has a maximum there."], "values": {"mean_charges_e": {"Sr": 1.42, "Pd": -0.67, "Ge": -0.08}, "mean_basin_volumes_Å3": {"Sr": 20.1, "Pd": 23.1, "Ge": 21.2}}, "structure": {"origin_choice": 2, "cell": {"a": 4.374, "b": 6.926, "c": 5.772}, "sites": [["Sr", "2a", 0.25, 0.25, 0.1373], ["Pd", "4e", 0.25, 0.0538, 0.6287], ["Ge", "2b", 0.25, 0.75, 0.3763]], "relaxed_in": "r²SCAN", "starting_structure": "a calculated one from the Alexandria database"}, "ground_state": {"method": "r²SCAN", "program": "our DFT code", "energy_above_hull_meV_per_atom": 18, "magnetic_order": "none"}, "notes_on_the_results": {"notes": ["The remaining notes are on the crystal's structure and ground state.", "Another structure of this formula, one from Alexandria in space group Pnma, lies 12 meV per atom below the crystal."]}, "run_times": {"this_property": ["Our DFT code, r²SCAN single point with Bader charges (8 atoms, 480 k-points): 51 s on 4 vCPUs (Intel Xeon)."]}}